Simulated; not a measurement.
{"formula": "Hg4SiS6", "space_group": "Cc", "property": "orbital make-up of the electronic states", "method": {"name": "r²SCAN, with Löwdin's projections of the states", "program": "our DFT code", "known_error": "In our tests on 61 crystals, our DFT code and VASP agreed within 0.05 eV on a centre and 1 point on a share nine times in ten, but another choice of orbitals often changes a share by 10 to 60% of itself, and typically moves a centre by 0.1 eV, or by 0.3 for an early metal's d and 0.7 for a metal's p."}, "notes": ["Our DFT code projects the states on free atoms' orbitals, made orthogonal by Löwdin's method, and our own script averages over energy, so counts and shares are approximate.", "A shell's centre is the mean energy of the middle 80% of its filled states, over all its element's atoms, and its marks are the means around their 10% and 90% points. Its count includes its share of the bonds, so a formally empty shell has one too.", "Energies are from the valence-band top, and states are counted down to −17 eV. A shell may have gaps between its marks, so its centre is a mean and needn't be a level. Weight in a distant band can pull a mark far out, and the centre too.", "The shares of the highest filled and the lowest empty state are means over any states that are degenerate with them. Those within 0.3 eV can differ, since a flatter band nearby can outweigh that state.", "These states are calculated without spin–orbit coupling, which would split Hg 5d."], "caution": "Some of these results are doubtful; see the notes after them.", "values": {"filled_shells": {"Hg 5d": {"electrons_per_atom": 10.0, "centre_eV": -6.1, "lower_mark_eV": -6.7, "upper_mark_eV": -4.5}, "Si 3p": {"electrons_per_atom": 2.2, "centre_eV": null, "lower_mark_eV": null, "upper_mark_eV": -2.6}, "S 3p": {"electrons_per_atom": 4.9, "centre_eV": -2.35, "lower_mark_eV": -6.1, "upper_mark_eV": -0.4}}, "shares_within_0.3_eV_of_the_valence_band_top_percent": {"S 3p": 88, "Hg 5d": 8, "the rest": 3}, "shares_within_0.3_eV_of_the_conduction_band_bottom_percent": {"S 3p": 30, "Hg 5d": 2, "the rest": 68}, "shares_of_the_highest_filled_state_percent": {"S 3p": 90, "Hg 5d": 8, "the rest": 2}, "shares_of_the_lowest_empty_state_percent": {"S 3p": 24, "Hg 5d": 1, "the rest": 75}}, "structure": {"cell": {"a": 12.466, "b": 7.19, "c": 12.462, "beta": 109.94}, "sites": [["Hg", "4a", 0, 0.0579, 0], ["Hg", "4a", 0.1292, 0.3056, 0.3461], ["Hg", "4a", 0.313, 0.3789, 0.6941], ["Hg", "4a", 0.3334, 0.0953, 0.0076], ["Si", "4a", 0.0612, 0.2324, 0.755], ["S", "4a", 0.1082, 0.4722, 0.6783], ["S", "4a", 0.1323, 0.2696, 0.9353], ["S", "4a", 0.1323, 0.0069, 0.207], ["S", "4a", 0.3187, 0.2548, 0.5051], ["S", "4a", 0.3812, 0.2592, 0.2043], ["S", "4a", 0.4415, 0.2607, 0.8854]], "relaxed_in": "r²SCAN", "starting_structure": "a measured one from the Crystallography Open Database"}, "ground_state": {"method": "r²SCAN", "program": "our DFT code", "energy_above_hull_meV_per_atom": 13, "magnetic_order": "none"}, "notes_on_the_results": {"notes": ["Part of Si 3p lies far down, among the s bands, which pull its lower mark down to −12.6 eV, and can pull its centre too, which comes out at −6.87 eV, so neither is given as a value.", "The rest of the states lies in shells that aren't named, such as most elements' outer s, or in no orbital, as between the atoms. At the conduction-band bottom it is so large that the named shells are a poor description. Most metals' empty p shells aren't projected on, so their neighbours' counts and shares take in part of that weight.", "The remaining notes are on the crystal's structure and ground state.", "Without spin–orbit coupling, a narrow gap in r²SCAN of a compound of Sb, Te, Hg or Tl can be too wide as well as too narrow."]}, "run_times": {"this_property": ["Our DFT code, r²SCAN single point with density of states (22 atoms, 5×5×5 k-mesh, 9×9×9 k-mesh for the density of states): 3.3 min on 16 vCPUs (AMD EPYC)."]}}